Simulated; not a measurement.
{"material": "amorphous Ge₀.₉Zr₀.₁O₂ on monolayer WSe₂", "family": "amorphous insulators on monolayer channels", "design": {"channel": "WSe2", "host": "Ge", "guest": "Zr", "share": 0.1, "nitrogen": 0}, "what": "one periodic stack of amorphous Ge₀.₉Zr₀.₁O₂ and monolayer WSe₂, with two interfaces", "formula": "W12Zr4Ge40H8O92Se24", "method": "A stack is periodic, with one perfect trigonal prismatic sheet of 12 formula units between the two faces of a film of the insulator. The film was melted and quenched alone by the learned potential PET-MAD, with every mass set to 25 u, and four hydrogens on each face, which extra anions balance (two H₂O in an oxide). Restraints kept it within 21 Å, the anions apart, and each hydrogen on an anion near its face. That potential, with D3's dispersion, laid the sheet on the film and set the stack's height. Then r²SCAN+rVV10 relaxed its atoms for up to about eight steps at Γ, and r²SCAN at one other k-point lined up the sheet and the film's middle by the potentials at their atoms. The insulator's edges are medians over 6 cells of the glass alone, which PET-MAD quenched and r²SCAN relaxed. They are from PBE0 with 1/ε∞ of exact exchange, in one snapshot of PET-MAD's zero-point and 300 K vibrations. The sheet is cut from the 2H crystal, as r²SCAN+rVV10 relaxes that. Its edges are the free sheet's in HSE06, each moved as spin–orbit coupling moves r²SCAN's. The code is our DFT code, but for the crystal, the spin–orbit shifts and the glass's ε∞, which are VASP's.", "check_against_measurements": {"summary": "This method failed its check, against 20 barriers for holes by photoemission on MoS₂ and WS₂ of one or more layers. A change of insulator was 1.31 eV off (root mean square), where 0.5 was allowed and predicting no change gives 1.28. The values were 1.0 eV off, and the worst, one each of TiO₂ and ZnO, 2.5 eV. Three changes of channel on silica were 0.95 eV off, against 0.57. Six conduction edges by internal photoemission were from 0.4 eV too low to 1.4 eV too high. These figures are from before hydrogen was tethered to the anions in the melt. The channel's gap, which the barrier for electrons subtracts, is unchecked, as are the density, the permittivity and the bonds.", "properties": {}}, "caveats": ["The barriers rest on the dipoles of the film's faces, which the potential and the assumed amount of hydrogen set, and the standard errors leave that out. The potential feels no long-range field, and nothing keeps a film unpolarised. So a stack's barriers are for the film's middle, between faces whose own can differ by 2 eV. An insulator that is grown on a sheet may meet it quite differently, and its screening of the sheet's gap isn't included.", "A stack has a gap if r²SCAN gives it over 0.3 eV at its one k-point. The others are averaged in, and the mean is unsound if they are the majority.", "By our own rule, a cell is partly crystallised if its cations' strongest Bragg peak is over half a perfect crystal's. Glassy ones have 0.15 to 0.4 of it, and some lie between.", "The hybrid's gaps of these glasses can miss those of real films by about 2 eV either way. Silica's is 9.9 eV against a measured 8.9 (Afanas'ev and Stesmans, 2000).", "The quick quench leaves defects in some films, such as molecules of water, or silicon with under four anions."], "this_stack": {"electron_barrier_ev": -0.322, "hole_barrier_ev": 5.083, "r2scan_gap_at_one_k_point_ev": 1.088}, "mean_of_all_stacks": {"electron_barrier_ev": 0.016, "hole_barrier_ev": 4.746, "percent_with_a_gap": 100.0}, "partly_crystallised": false, "strongest_bragg_peak_of_the_cations": 0.203, "closest_pair_across_without_hydrogen": {"atoms": "Se–O", "angstrom": 3.02}, "hydrogens_on_no_anion": 0, "quench_ps": 14.7, "structure_from_learned_potential": {"lattice_angstrom": [[11.424, 0.0, 0.0], [-5.712, 9.894, 0.0], [0.0, 0.0, 29.186]], "sites_fractional": [["W", 0.177, 0.6762, 0.0641], ["Se", 0.8426, 0.3426, 0.0065], ["Se", 0.8434, 0.3418, 0.12], ["W", 0.3436, 0.009, 0.0643], ["Se", 0.0103, 0.6764, 0.0071], ["Se", 0.0103, 0.6754, 0.1213], ["W", 0.177, 0.1759, 0.0641], ["Se", 0.8439, 0.8425, 0.0078], ["Se", 0.8441, 0.8436, 0.1215], ["W", 0.3432, 0.5097, 0.0646], ["Se", 0.0109, 0.1754, 0.0068], ["Se", 0.0096, 0.177, 0.1204], ["W", 0.5102, 0.8428, 0.0644], ["Se", 0.1779, 0.5101, 0.0069], ["Se", 0.1752, 0.5087, 0.121], ["W", 0.5105, 0.3427, 0.0646], ["Se", 0.1767, 0.0088, 0.0075], ["Se", 0.1773, 0.0097, 0.1213], ["W", 0.6773, 0.6765, 0.0648], ["Se", 0.3441, 0.3433, 0.008], ["Se", 0.3436, 0.3426, 0.1213], ["W", 0.8432, 0.0094, 0.0641], ["Se", 0.5107, 0.6756, 0.0077], ["Se", 0.51, 0.6765, 0.1217], ["W", 0.6763, 0.1753, 0.0637], ["Se", 0.3441, 0.8428, 0.0071], ["Se", 0.3433, 0.8424, 0.1213], ["W", 0.844, 0.5093, 0.0642], ["Se", 0.5093, 0.1765, 0.0072], ["Se", 0.5107, 0.1757, 0.1213], ["W", 0.0107, 0.8427, 0.0645], ["Se", 0.6772, 0.51, 0.0082], ["Se", 0.6775, 0.5092, 0.1217], ["W", 0.0099, 0.3429, 0.0633], ["Se", 0.6765, 0.0085, 0.0068], ["Se", 0.6768, 0.0098, 0.1211], ["O", 0.384, 0.7008, 0.7505], ["Ge", 0.6187, 0.5482, 0.8827], ["Ge", 0.0717, 0.1541, 0.2626], ["O", 0.6145, 0.711, 0.6862], ["O", 0.0737, 0.5853, 0.4181], ["Ge", 0.8943, 0.0897, 0.4146], ["Ge", 0.7443, 0.446, 0.4656], ["O", 0.8764, 0.5484, 0.7681], ["Ge", 0.9, 0.3308, 0.3499], ["O", 0.7077, 0.6935, 0.9165], ["O", 0.6617, 0.9834, 0.6679], ["O", 0.3798, 0.3869, 0.6603], ["O", 0.2076, 0.4168, 0.3895], ["O", 0.9081, 0.2412, 0.3965], ["O", 0.107, 0.3905, 0.4715], ["O", 0.4556, 0.4557, 0.396], ["Ge", 0.4019, 0.7062, 0.3256], ["O", 0.8157, 0.2805, 0.6212], ["O", 0.0496, 0.0105, 0.53], ["O", 0.2754, 0.1992, 0.4289], ["Ge", 0.7245, 0.8737, 0.6711], ["Ge", 0.1717, 0.8579, 0.8408], ["O", 0.9479, 0.2256, 0.7514], ["Ge", 0.9845, 0.3331, 0.6078], ["O", 0.2814, 0.8535, 0.8013], ["O", 0.8593, 0.7599, 0.5056], ["Ge", 0.2179, 0.0624, 0.6434], ["O", 0.6603, 0.4217, 0.2572], ["O", 0.923, 0.1056, 0.4737], ["O", 0.3437, 0.636, 0.6537], ["O", 0.175, 0.1815, 0.2147], ["O", 0.4703, 0.2471, 0.3471], ["O", 0.4108, 0.3008, 0.8296], ["O", 0.322, 0.5452, 0.3021], ["O", 0.1715, 0.2607, 0.3068], ["O", 0.6906, 0.525, 0.3498], ["O", 0.3195, 0.4929, 0.5732], ["Ge", 0.9279, 0.7981, 0.6363], ["Ge", 0.4023, 0.0758, 0.3595], ["Ge", 0.7552, 0.3342, 0.6673], ["O", 0.2654, 0.1849, 0.9151], ["O", 0.0592, 0.5753, 0.5158], ["O", 0.8225, 0.8047, 0.3525], ["O", 0.779, 0.2258, 0.3105], ["O", 0.5056, 0.5725, 0.8501], ["Zr", 0.3066, 0.3853, 0.4404], ["O", 0.4623, 0.4898, 0.7571], ["Ge", 0.8521, 0.5888, 0.3762], ["Zr", 0.196, 0.7789, 0.4039], ["O", 0.8457, 0.8949, 0.63], ["O", 0.6003, 0.3386, 0.4336], ["O", 0.8439, 0.4326, 0.3716], ["O", 0.1334, 0.8306, 0.5403], ["O", 0.1401, 0.7046, 0.7222], ["Zr", 0.4237, 0.5898, 0.7085], ["O", 0.1659, 0.2098, 0.7758], ["O", 0.8364, 0.934, 0.7232], ["Ge", 0.3018, 0.7933, 0.748], ["O", 0.6555, 0.2054, 0.7064], ["Ge", 0.7014, 0.8526, 0.3582], ["O", 0.6447, 0.3921, 0.648], ["O", 0.4184, 0.9448, 0.7184], ["Ge", 0.3976, 0.4418, 0.8116], ["O", 0.6189, 0.6351, 0.565], ["Ge", 0.2053, 0.7345, 0.5211], ["O", 0.2078, 0.1609, 0.5984], ["Ge", 0.1213, 0.3476, 0.7712], ["O", 0.2118, 0.405, 0.7165], ["O", 0.0927, 0.5067, 0.6053], ["O", 0.0066, 0.7336, 0.3629], ["Ge", 0.0206, 0.4821, 0.4653], ["O", 0.3901, 0.0279, 0.4194], ["O", 0.0573, 0.2613, 0.6425], ["O", 0.0724, 0.4744, 0.7747], ["O", 0.8424, 0.3554, 0.2221], ["O", 0.4419, 0.4891, 0.4906], ["Ge", 0.1996, 0.2916, 0.6733], ["O", 0.9133, 0.4573, 0.6885], ["Ge", 0.0334, 0.2432, 0.5062], ["Ge", 0.558, 0.3926, 0.3819], ["O", 0.8815, 0.7253, 0.6914], ["Ge", 0.8417, 0.0599, 0.7661], ["O", 0.2269, 0.9639, 0.3524], ["Ge", 0.4745, 0.3182, 0.6314], ["O", 0.0603, 0.9219, 0.757], ["O", 0.5323, 0.4016, 0.9161], ["Ge", 0.5839, 0.979, 0.2915], ["O", 0.7155, 0.4801, 0.5218], ["O", 0.2546, 0.8739, 0.8935], ["O", 0.6719, 0.014, 0.7649], ["O", 0.8466, 0.3719, 0.4698], ["O", 0.1571, 0.0071, 0.8416], ["O", 0.6481, 0.0744, 0.2411], ["O", 0.2006, 0.2671, 0.5112], ["O", 0.4613, 0.351, 0.5731], ["O", 0.5086, 0.0292, 0.3336], ["O", 0.2389, 0.4297, 0.817], ["O", 0.1668, 0.129, 0.6881], ["O", 0.872, 0.6714, 0.5955], ["O", 0.9414, 0.178, 0.2405], ["O", 0.7999, 0.7291, 0.7882], ["O", 0.0462, 0.4184, 0.3174], ["O", 0.7362, 0.5201, 0.8528], ["Ge", 0.4605, 0.4953, 0.5491], ["O", 0.9549, 0.249, 0.555], ["Zr", 0.0241, 0.93, 0.3462], ["O", 0.0097, 0.7187, 0.846], ["O", 0.4872, 0.1447, 0.8875], ["Ge", 0.0322, 0.8654, 0.5047], ["O", 0.2761, 0.7895, 0.4673], ["Ge", 0.8124, 0.2131, 0.2527], ["Ge", 0.0827, 0.0496, 0.7969], ["Ge", 0.2704, 0.598, 0.6007], ["O", 0.3963, 0.1413, 0.6442], ["O", 0.9141, 0.0147, 0.8108], ["O", 0.3112, 0.7371, 0.5647], ["Ge", 0.8589, 0.6287, 0.8153], ["Ge", 0.0047, 0.5418, 0.7375], ["Ge", 0.893, 0.8153, 0.7404], ["Ge", 0.2873, 0.069, 0.4528], ["Ge", 0.1915, 0.4095, 0.3312], ["Ge", 0.4207, 0.2526, 0.8858], ["O", 0.8277, 0.6002, 0.4353], ["O", 0.7189, 0.962, 0.3128], ["O", 0.33, 0.1059, 0.5113], ["O", 0.3019, 0.7442, 0.3606], ["Ge", 0.2156, 0.1403, 0.5404], ["Ge", 0.7665, 0.6371, 0.5472], ["O", 0.023, 0.9943, 0.284], ["O", 0.1066, 0.8914, 0.6364], ["O", 0.0121, 0.0609, 0.3862], ["O", 0.5355, 0.7214, 0.3595], ["O", 0.4568, 0.8144, 0.2778], ["O", 0.7336, 0.9493, 0.4086], ["O", 0.1208, 0.9123, 0.4499], ["Ge", 0.5944, 0.0337, 0.7143], ["H", 0.7797, 0.3844, 0.2338], ["H", 0.1415, 0.2117, 0.1896], ["H", 0.6788, 0.4647, 0.2872], ["H", 0.5716, 0.3439, 0.2608], ["H", 0.1993, 0.1132, 0.8958], ["H", 0.4153, 0.0512, 0.8905], ["H", 0.6834, 0.7593, 0.907], ["H", 0.1981, 0.8674, 0.9191]]}, "structure_after_r2scan": {"lattice_angstrom": [[11.424, 0.0, 0.0], [-5.712, 9.894, 0.0], [0.0, 0.0, 29.186]], "sites_fractional": [["W", 0.2419, 0.7244, 0.0655], ["Se", 0.9074, 0.3906, 0.0077], ["Se", 0.9095, 0.3918, 0.1218], ["W", 0.4081, 0.0571, 0.0659], ["Se", 0.075, 0.7247, 0.0083], ["Se", 0.0742, 0.7235, 0.1226], ["W", 0.2413, 0.2233, 0.0658], ["Se", 0.9075, 0.8902, 0.0084], ["Se", 0.9079, 0.8908, 0.1231], ["W", 0.407, 0.5568, 0.0661], ["Se", 0.0747, 0.2231, 0.0082], ["Se", 0.0736, 0.225, 0.1218], ["W", 0.5745, 0.8916, 0.066], ["Se", 0.2425, 0.5583, 0.008], ["Se", 0.2402, 0.5572, 0.1228], ["W", 0.5741, 0.3907, 0.0661], ["Se", 0.2415, 0.0568, 0.0087], ["Se", 0.2413, 0.0566, 0.1231], ["W", 0.7417, 0.7237, 0.0659], ["Se", 0.4068, 0.3902, 0.0092], ["Se", 0.4071, 0.3901, 0.1235], ["W", 0.9069, 0.0565, 0.0655], ["Se", 0.574, 0.7242, 0.0093], ["Se", 0.5747, 0.7241, 0.1231], ["W", 0.7416, 0.2245, 0.0655], ["Se", 0.4085, 0.8915, 0.0085], ["Se", 0.4076, 0.8904, 0.1233], ["W", 0.9074, 0.5571, 0.0652], ["Se", 0.574, 0.2246, 0.0086], ["Se", 0.5752, 0.224, 0.1232], ["W", 0.0744, 0.8908, 0.0657], ["Se", 0.7397, 0.5562, 0.0086], ["Se", 0.742, 0.5572, 0.1231], ["W", 0.0751, 0.392, 0.0647], ["Se", 0.7407, 0.0572, 0.0084], ["Se", 0.7416, 0.0584, 0.123], ["O", 0.3708, 0.6955, 0.7495], ["Ge", 0.6127, 0.5461, 0.8825], ["Ge", 0.0517, 0.1357, 0.2637], ["O", 0.6042, 0.7085, 0.6859], ["O", 0.0477, 0.5623, 0.4158], ["Ge", 0.8734, 0.0781, 0.4145], ["Ge", 0.7232, 0.4311, 0.4649], ["O", 0.8642, 0.5428, 0.7663], ["Ge", 0.8787, 0.3172, 0.3489], ["O", 0.7182, 0.6941, 0.9122], ["O", 0.6517, 0.9796, 0.6675], ["O", 0.3685, 0.3769, 0.6602], ["O", 0.1823, 0.3986, 0.3916], ["O", 0.8867, 0.2298, 0.3967], ["O", 0.0881, 0.3795, 0.4735], ["O", 0.428, 0.4326, 0.3936], ["Ge", 0.3853, 0.684, 0.3271], ["O", 0.8033, 0.271, 0.6222], ["O", 0.0297, 0.994, 0.5291], ["O", 0.2534, 0.1801, 0.4281], ["Ge", 0.7156, 0.8707, 0.6705], ["Ge", 0.1627, 0.8554, 0.8409], ["O", 0.9374, 0.2234, 0.7515], ["Ge", 0.971, 0.3217, 0.6082], ["O", 0.2742, 0.8526, 0.8011], ["O", 0.8396, 0.7461, 0.5038], ["Ge", 0.2052, 0.0534, 0.642], ["O", 0.6296, 0.3918, 0.2504], ["O", 0.9026, 0.0952, 0.4737], ["O", 0.332, 0.6265, 0.652], ["O", 0.1702, 0.1681, 0.221], ["O", 0.4531, 0.227, 0.3469], ["O", 0.399, 0.2955, 0.8289], ["O", 0.3059, 0.5218, 0.3048], ["O", 0.1399, 0.2369, 0.311], ["O", 0.6647, 0.5114, 0.3496], ["O", 0.3032, 0.4781, 0.5723], ["Ge", 0.915, 0.7912, 0.6344], ["Ge", 0.3854, 0.0559, 0.3594], ["Ge", 0.7453, 0.3288, 0.6677], ["O", 0.2514, 0.208, 0.9143], ["O", 0.0325, 0.5618, 0.514], ["O", 0.8047, 0.7854, 0.3577], ["O", 0.763, 0.2047, 0.3098], ["O", 0.4966, 0.5684, 0.8499], ["Zr", 0.286, 0.3669, 0.44], ["O", 0.4512, 0.4865, 0.7567], ["Ge", 0.8281, 0.575, 0.3747], ["Zr", 0.1727, 0.7561, 0.4019], ["O", 0.8329, 0.8879, 0.6283], ["O", 0.577, 0.3249, 0.4338], ["O", 0.8146, 0.4156, 0.368], ["O", 0.1157, 0.8169, 0.5387], ["O", 0.1295, 0.7037, 0.7219], ["Zr", 0.4134, 0.5856, 0.7083], ["O", 0.1558, 0.2058, 0.7727], ["O", 0.8307, 0.9331, 0.7213], ["Ge", 0.2909, 0.7904, 0.7481], ["O", 0.6458, 0.2005, 0.7068], ["Ge", 0.683, 0.8339, 0.3613], ["O", 0.633, 0.3838, 0.6479], ["O", 0.4096, 0.9402, 0.7181], ["Ge", 0.3889, 0.4381, 0.8119], ["O", 0.6016, 0.6237, 0.5636], ["Ge", 0.1834, 0.717, 0.5195], ["O", 0.1942, 0.1495, 0.5966], ["Ge", 0.1122, 0.3447, 0.7703], ["O", 0.201, 0.4005, 0.7152], ["O", 0.0788, 0.4947, 0.6038], ["O", 0.9866, 0.7163, 0.3623], ["Ge", 0.9967, 0.4646, 0.4643], ["O", 0.3757, 0.0135, 0.4198], ["O", 0.046, 0.2517, 0.6425], ["O", 0.0659, 0.4739, 0.7728], ["O", 0.8168, 0.33, 0.2201], ["O", 0.425, 0.4709, 0.4897], ["Ge", 0.1886, 0.2836, 0.6737], ["O", 0.9044, 0.4547, 0.6871], ["Ge", 0.0144, 0.2297, 0.5066], ["Ge", 0.5356, 0.3743, 0.3809], ["O", 0.8727, 0.7214, 0.6898], ["Ge", 0.8347, 0.0564, 0.7658], ["O", 0.2087, 0.9451, 0.3537], ["Ge", 0.4626, 0.3089, 0.6313], ["O", 0.0543, 0.9191, 0.7555], ["O", 0.5279, 0.398, 0.9147], ["Ge", 0.5678, 0.9569, 0.2925], ["O", 0.6983, 0.4675, 0.5214], ["O", 0.2363, 0.865, 0.8944], ["O", 0.664, 0.0078, 0.7643], ["O", 0.8227, 0.3541, 0.4692], ["O", 0.1527, 0.0068, 0.8403], ["O", 0.6292, 0.0481, 0.2418], ["O", 0.1807, 0.2512, 0.5105], ["O", 0.4504, 0.341, 0.573], ["O", 0.4898, 0.0057, 0.3348], ["O", 0.2289, 0.425, 0.816], ["O", 0.1534, 0.1191, 0.6867], ["O", 0.8569, 0.6632, 0.5939], ["O", 0.9243, 0.1602, 0.2401], ["O", 0.7911, 0.7268, 0.7856], ["O", 0.029, 0.4095, 0.3188], ["O", 0.7242, 0.5154, 0.8497], ["Ge", 0.4444, 0.4812, 0.5481], ["O", 0.9382, 0.232, 0.5565], ["Zr", 0.006, 0.9155, 0.3481], ["O", 0.0005, 0.7156, 0.8426], ["O", 0.4554, 0.1313, 0.8884], ["Ge", 0.0129, 0.8496, 0.5031], ["O", 0.2521, 0.7686, 0.4654], ["Ge", 0.7921, 0.1913, 0.2511], ["Ge", 0.0775, 0.0473, 0.7957], ["Ge", 0.2566, 0.5858, 0.5995], ["O", 0.3832, 0.1317, 0.6432], ["O", 0.908, 0.0103, 0.8096], ["O", 0.2921, 0.7206, 0.5622], ["Ge", 0.8476, 0.6253, 0.8133], ["Ge", 0.9949, 0.5397, 0.7366], ["Ge", 0.8875, 0.814, 0.7387], ["Ge", 0.2687, 0.0514, 0.4516], ["Ge", 0.1684, 0.3906, 0.3329], ["Ge", 0.4041, 0.251, 0.8865], ["O", 0.8086, 0.5842, 0.4343], ["O", 0.7021, 0.9405, 0.315], ["O", 0.3107, 0.0899, 0.5101], ["O", 0.2809, 0.7203, 0.3607], ["Ge", 0.1958, 0.1236, 0.5388], ["Ge", 0.7488, 0.6251, 0.5461], ["O", 0.9984, 0.9753, 0.2866], ["O", 0.0939, 0.8829, 0.6339], ["O", 0.9905, 0.0469, 0.3872], ["O", 0.5164, 0.7037, 0.3634], ["O", 0.4409, 0.7914, 0.2796], ["O", 0.7134, 0.9356, 0.4103], ["O", 0.101, 0.8961, 0.4483], ["Ge", 0.5852, 0.0286, 0.7145], ["H", 0.7477, 0.3535, 0.2292], ["H", 0.1451, 0.1954, 0.1929], ["H", 0.6349, 0.423, 0.2815], ["H", 0.535, 0.3442, 0.2429], ["H", 0.1809, 0.1224, 0.9026], ["H", 0.385, 0.0427, 0.8986], ["H", 0.6686, 0.7305, 0.9279], ["H", 0.1695, 0.8148, 0.9178]]}, "definitions": "The barrier for holes is the channel's valence edge less the insulator's, and that for electrons is the insulator's conduction edge less the channel's. By our own rule, the glass's valence edge passes over one filled level for every 20 anions, which in oxides usually puts it 0.2 to 0.7 eV under the highest, and with nitrogen can put it further. Its conduction edge passes over up to as many empty levels that are spread over fewer than ten atoms.", "run_times": ["r²SCAN and HSE06 on the channel in our DFT code, 2 runs (3 to 12 atoms): 24 to 45 s each on 16 vCPUs (AMD EPYC, Intel Xeon).", "melt, quench and vibrations of the glass with PET-MAD, 6 runs (114 atoms): 2,086 to 2,244 s each on 4 vCPUs (AMD EPYC).", "r²SCAN relaxation of the glass in our DFT code, 6 runs (114 atoms): 181 to 609 s each on 16 vCPUs (AMD EPYC, Intel Xeon).", "levels of the glass in our DFT code, once with HSE06 and twice with dielectric-dependent PBE0, 6 runs (114 atoms): 412 to 1,887 s each on 16 vCPUs (AMD EPYC, Intel Xeon).", "melt and quench of the film with PET-MAD, 16 runs (144 atoms): 1,118 to 3,330 s each on 4 vCPUs (AMD EPYC, Intel Xeon).", "relaxation of the sheet on the film with PET-MAD and D3, 16 runs (180 atoms): 287 to 1,591 s each on 4 vCPUs (AMD EPYC, Intel Xeon).", "r²SCAN+rVV10 relaxation of the stack in our DFT code, 16 runs (180 atoms): 99 to 253 s each on 16 vCPUs (AMD EPYC, Intel Xeon)."]}